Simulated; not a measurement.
{"stack_from_the_bottom_up": "Ru(0001) | about 12 Cl atoms per nm² | Ru(0001)", "subject": "The electrical resistance and the adhesion of a join that holds foreign atoms, such as an etch, a precursor or the air leaves, as at the floor of a via in a chip's wiring.", "series": ["Conductors on both sides of about 12 Cl atoms per nm² (what changes is the conductor)", "Cl between two crystals of Ru(0001) (what changes is its amount)", "About 12 foreign atoms per nm² between two crystals of Ru(0001) (what changes is their element)"], "method": {"structure": "Plane-wave PAW r²SCAN in our DFT code, at 0 K, with a smooth cutoff centred on 450 eV and no spin–orbit coupling. The slab has 97 atoms and 57 Å², with vacuum beyond it and a dipole correction. Its crystals share one plane lattice, at which each bulk was relaxed along the normal. Each lead's outer planes keep that bulk's spacing, and the upper ones move as one block. The rest was relaxed with 12 k-points in the plane and 0.2 eV of Gaussian smearing, without spin.", "search": "The learned potentials PET-MAD-XS and PET-MAD proposed forms, in 720 relaxations and short anneals. Those varied each crystal's translation and twin, the foreign atoms' places, and the number of each lead's atoms at its face (by whole formula units), which come from or go to its bulk. 4 of 4 independent searches ended within 0.01 J/m² of PET-MAD's lowest. r²SCAN relaxed 15 forms, and the lowest that kept both leads' crystals whole is given. The faces, their orientation and the repeat were chosen, and the foreign atoms were kept at the join and from forming a gas's molecules, so their loss wasn't tried.", "resistance": "Landauer transmission at zero bias between two semi-infinite perfect crystals, from plane-wave PAW DFT in our DFT code, in r²SCAN, PBEsol and LAK (the meta-GGA of Lebeda, Aschebrock and Kümmel), all on one structure. The junction's potential comes from a slab of 196 atoms, with about 15 Å or more of each crystal, k-points that span 38 Å or more, a Gaussian smearing of 0.1 eV and no search for lower electronic states. Each crystal's potential comes from a bulk run of its own. The plane waves fade out smoothly around 450 eV in r²SCAN, 390 eV in PBEsol and 570 eV in LAK. The conductance per area, G, is averaged over the electrons' energies at 300 K, with the atoms at rest, and is summed over 1,140 inequivalent k-points in r²SCAN, which the program refined. With G₁ and G₂ the perfect crystals' ballistic conductances, the specific resistance is 1/G − (1/G₁ + 1/G₂)/2, a formula that takes the arriving electrons' directions to be randomised. 1 fΩ m² is 10⁻¹⁵ Ω m².", "adhesion": "The work of separation is the least that was found for a cut at the join, with the foreign atoms free to take any place on either face, so a fast crack may need more. The leads' atoms only relax after each such move, though that can rebuild a face. None comes from or goes to the bulk on parting, so the faces keep any vacancies of the join. The potentials relaxed 695 partings, and r²SCAN their best 4. Those came from two independent searches, whose works agreed within 0.01 J/m². They tried other places for the foreign atoms only in cuts that ran among them or within about a plane of the nearest, though then from any depth, and only relaxed the other cuts. Each half keeps the stack's plane lattice, and was shaken and relaxed by r²SCAN, with no other search for reconstructions. The energies are single points with 28 k-points and 0.15 eV of smearing, extrapolated to none, each with a search for lower electronic states, which tries other magnetic orders in r²SCAN only. PBEsol and RPBE use r²SCAN's structures, scaled evenly to their own mean volume of the two leads."}, "checks_and_errors": {"resistance": "This method missed its lab check. On sharp joins of 27 pairs of elemental metals, the main method differed from the resistances measured in cold, mostly sputtered multilayers by a factor of 1.8 on average, with 16 too high, and several off by over threefold. A magnet counted by a quarter of the sum of its two spins' resistances. Without the 4 pairs that mix most in those samples the mean factor was 1.6. Where two pairs' measurements differ by over 75%, it ordered them rightly 83% of the time. Through a layer of h-BN it was many orders of magnitude under the one measurement, whose transferred sheet may not have been in clean contact. We found no usable measurement for a conducting liner, a residue or a compound's join. As a second code, SIESTA with TBtrans repeated 88 of our smaller junctions in PBEsol, on the same structures and by the same formula. Of those, 53 had a liner or residue, and 81 were drawn at random. It gave no result on 2 more. It hadn't finished 2 more. Our DFT code's whole resistance differed from SIESTA's by a median 1.9%, and by at most 17%.", "adhesion": "Works of adhesion missed our lab check, on 12 similar pairs, nearly all with Cu. Clean cells at 0 K differed from the measurements, most of which were made hot, by 99% of their size on average (10 too high).", "our_tests_of_these_stacks": "In 12 stacks, longer leads with refined k-points moved the resistance by under 4%, but by 9% through graphene. In eight, denser k-points moved the work by under 1%. The structure is far less sure. Nearly tied forms have differed twofold in resistance. In ten such joins a repeat of 1.6 to 2 times the area, with nearly the same amount, changed the resistance by a median 11% and by up to 33%. It changed the work by a median 11% and by up to 43%, except that the weakest join's doubled. Those changes include any misses of the searches. In 12 drawn at random, a search of twice the effort from another seed ended over 0.01 J/m² lower twice and higher twice, by up to 0.09 J/m² (about 4% of a typical work). ", "limits": "A join with foreign atoms is in the lowest form that was found with the conductors' faces free to rearrange, and not as a process would leave it. Leads of one conductor are aligned or twinned, so their clean join has no ordinary grain boundary and little or no resistance, whereas two conductors' has its own. The repeat is too small for wide islands. Semilocal functionals can make an oxide or a halide conduct too well."}, "layers_in_r²SCAN": {"lower Ru": {"crystal": "hcp", "surface_cells": 9, "principal_strains_in_the_plane_percent": [0.0, 0.0], "strain_along_the_normal_percent": 0.0}, "Cl": {"atoms": {"Cl": 7}, "atoms_per_nm2": 12.3, "range_of_their_heights_A": 2.93}, "upper Ru": {"crystal": "hcp", "surface_cells": 9, "principal_strains_in_the_plane_percent": [0.0, 0.0], "strain_along_the_normal_percent": 0.0, "least_angle_between_its_closest_rows_and_those_of_the_crystal_below_deg": 0}, "the_conductor's_atoms_at_the_join_beyond_two_perfect_faces": 0}, "resistance": {"by_method": {"r²SCAN": {"specific_resistance_fOhm_m2": 254, "conductance_per_fOhm_m2": 0.003932, "perfect_crystal's_ballistic_conductance_per_fOhm_m2": 1.68, "percent_of_channels_reflected": 99.8, "program's_estimate_of_the_k_sum's_error_in_the_conductance_percent": 0.9}, "PBEsol": {"specific_resistance_fOhm_m2": 198, "conductance_per_fOhm_m2": 0.005028, "perfect_crystal's_ballistic_conductance_per_fOhm_m2": 1.67, "percent_of_channels_reflected": 99.7, "program's_estimate_of_the_k_sum's_error_in_the_conductance_percent": 0.9}, "LAK": {"specific_resistance_fOhm_m2": 262, "conductance_per_fOhm_m2": 0.003814, "perfect_crystal's_ballistic_conductance_per_fOhm_m2": 1.69, "percent_of_channels_reflected": 99.8, "program's_estimate_of_the_k_sum's_error_in_the_conductance_percent": 1.0}}, "range_across_methods_as_percent_of_their_mean": 26.6, "what_it_adds_to_a_via_of_10_by_10_nm_in_r²SCAN_ohm": 2540}, "adhesion": {"the weakest cut": {"work_of_separation_J_m2": {"r²SCAN": 0.04, "PBEsol": 0.02, "RPBE": -0.04}, "Cl_atoms_on_each_half": {"lower": 3, "upper": 4}, "outer_layers_of_each_relaxed_half_ending_at_its_face": {"lower": "9 Ru / 9 Ru / 3 Cl", "upper": "9 Ru / 9 Ru / 4 Cl"}, "work_functions_of_the_parted_faces_in_r²SCAN_eV": {"lower half": 4.95, "upper half": 5.48}}}, "other_low_forms": [{"r²SCAN_energy_over_the_given_form_J_m2": 0.006, "r²SCAN_specific_resistance_fOhm_m2": 224, "doubts": ["Some of these results are doubtful; see the notes after them."], "notes_on_the_results": {"doubts": ["In r²SCAN: under 1% of the channels pass, so this is tunnelling, for which the method gives only trends and orders of magnitude."]}}, {"r²SCAN_energy_over_the_given_form_J_m2": 0.022, "r²SCAN_specific_resistance_fOhm_m2": 310, "doubts": ["Some of these results are doubtful; see the notes after them."], "notes_on_the_results": {"doubts": ["In r²SCAN: under 1% of the channels pass, so this is tunnelling, for which the method gives only trends and orders of magnitude."]}}], "with_copper_for_comparison": {"Cu(111) | about 12 Cl atoms per nm² | Cu(111)": {"specific_resistance_fOhm_m2": {"r²SCAN": 182, "PBEsol": 129, "LAK": 200}, "work_of_separation_J_m2": {"r²SCAN": 0.04, "PBEsol": 0.02, "RPBE": -0.03}}}, "bonds_and_charges_in_r²SCAN": {"Cl": {"its_atoms": {"Cl": {"atoms": 7, "mean_bader_charge_e": -0.48}}, "their_neighbours": {"Cl-Cl": {"shortest_A": 3.42}, "Cl-Ru": {"shortest_A": 2.4, "within_2.96_A": {"for_each_atom": 2.6, "mean_A": 2.47}}}, "the_leads'_atoms_that_it_touches_beyond_that_range": {"Ru": {"atoms": 18, "mean_bader_charge_e": 0.14}}}, "the leads' deeper relaxed planes": {"lower Ru": {"Ru": {"atoms": 18, "mean_bader_charge_e": 0.02}}, "upper Ru": {"Ru": {"atoms": 18, "mean_bader_charge_e": 0.02}}}, "net_bader_charge_e_per_nm2": {"Cl": -5.9}}, "notes": ["From the bottom up, the repeat's layers of atoms around the Cl are 9 Ru / 9 Ru / 4 Cl / 3 Cl / 9 Ru / 9 Ru, with 2.0, 2.0, 2.8, 1.9 and 2.0 Å between their mean heights. One plane there is crossed by no bond of under 3.04 Å between the leads' atoms.", "A small or negative work, as in r²SCAN, PBEsol and RPBE, is unsure, since these methods have no long-range dispersion and only r²SCAN relaxed the gap. A negative one can mean that the rearranged halves lie lower, or that the faces repel at that gap in that method.", "In r²SCAN, PBEsol and LAK: under 1% of the channels pass, so this is tunnelling, for which the method gives only trends and orders of magnitude."], "structure": {"about": "The relaxed slab. Its first 18 atoms and its next 18 are perfect crystal, which the lower and the upper lead continue.", "cell_A": [[8.1127, 0.0, 0.0], [-4.0563, 7.0258, 0.0], [0.0, 0.0, 38.0]], "atoms_A": [["Ru", 0.0, 0.0, 8.631], ["Ru", -1.352, 2.342, 8.631], ["Ru", -2.704, 4.684, 8.631], ["Ru", 2.704, 0.0, 8.631], ["Ru", 1.352, 2.342, 8.631], ["Ru", 0.0, 4.684, 8.631], ["Ru", 5.408, 0.0, 8.631], ["Ru", 4.056, 2.342, 8.631], ["Ru", 2.704, 4.684, 8.631], ["Ru", -2.704, 6.245, 6.5], ["Ru", 0.0, 1.561, 6.5], ["Ru", -1.352, 3.903, 6.5], ["Ru", 0.0, 6.245, 6.5], ["Ru", 2.704, 1.561, 6.5], ["Ru", 1.352, 3.903, 6.5], ["Ru", 2.704, 6.245, 6.5], ["Ru", 5.408, 1.561, 6.5], ["Ru", 4.056, 3.903, 6.5], ["Ru", 0.013, 4.682, 28.103], ["Ru", 1.365, 2.34, 28.103], ["Ru", 2.717, -0.002, 28.103], ["Ru", -2.692, 4.682, 28.103], ["Ru", -1.34, 2.34, 28.103], ["Ru", 0.013, -0.002, 28.103], ["Ru", 2.717, 4.682, 28.103], ["Ru", 4.069, 2.34, 28.103], ["Ru", 5.421, -0.002, 28.103], ["Ru", 1.365, 3.901, 30.234], ["Ru", 2.717, 1.56, 30.234], ["Ru", 0.013, 6.243, 30.234], ["Ru", -1.34, 3.901, 30.234], ["Ru", 0.013, 1.56, 30.234], ["Ru", -2.692, 6.243, 30.234], ["Ru", 4.069, 3.901, 30.234], ["Ru", 5.421, 1.56, 30.234], ["Ru", 2.717, 6.243, 30.234], ["Ru", -2.693, 6.224, 14.94], ["Ru", 0.014, 1.564, 14.962], ["Ru", -1.336, 3.918, 14.939], ["Ru", -0.02, 6.247, 14.938], ["Ru", 2.658, 1.575, 14.952], ["Ru", 1.39, 3.936, 14.952], ["Ru", 2.701, 6.233, 14.962], ["Ru", 5.401, 1.568, 14.962], ["Ru", 4.068, 3.854, 14.954], ["Ru", -0.004, 0.011, 12.915], ["Ru", 6.754, 2.332, 12.915], ["Ru", -2.706, 4.685, 12.915], ["Ru", 2.708, 0.002, 12.914], ["Ru", 1.341, 2.344, 12.914], ["Ru", 0.0, 4.68, 12.913], ["Ru", 5.421, -0.001, 12.914], ["Ru", 4.062, 2.331, 12.914], ["Ru", 2.713, 4.693, 12.913], ["Ru", -2.706, 6.242, 10.757], ["Ru", 0.0, 1.563, 10.765], ["Ru", -1.349, 3.902, 10.756], ["Ru", 0.0, 6.247, 10.756], ["Ru", 2.703, 1.561, 10.768], ["Ru", 1.354, 3.904, 10.768], ["Ru", 2.707, 6.244, 10.765], ["Ru", 5.408, 1.559, 10.764], ["Ru", 4.057, 3.9, 10.767], ["Ru", 1.347, 3.893, 21.778], ["Ru", 2.733, 1.548, 21.778], ["Ru", 0.012, 6.262, 21.781], ["Ru", -1.323, 3.892, 21.781], ["Ru", 0.011, 1.58, 21.777], ["Ru", -2.708, 6.234, 21.781], ["Ru", 4.07, 3.921, 21.777], ["Ru", 5.403, 1.547, 21.777], ["Ru", 2.736, 6.234, 21.778], ["Ru", 0.012, 4.683, 23.822], ["Ru", 1.366, 2.34, 23.819], ["Ru", 2.716, -0.001, 23.823], ["Ru", -2.691, 4.682, 23.823], ["Ru", -1.342, 2.339, 23.82], ["Ru", 0.013, 0.001, 23.819], ["Ru", 2.715, 4.681, 23.819], ["Ru", 4.068, 2.342, 23.818], ["Ru", 5.423, -0.003, 23.82], ["Ru", 1.366, 3.901, 25.974], ["Ru", 2.716, 1.56, 25.974], ["Ru", 0.013, 6.243, 25.973], ["Ru", -1.341, 3.901, 25.974], ["Ru", 0.012, 1.56, 25.973], ["Ru", -2.691, 6.243, 25.974], ["Ru", 4.068, 3.901, 25.973], ["Ru", 5.421, 1.559, 25.974], ["Ru", 2.716, 6.243, 25.974], ["Cl", 2.068, 5.168, 17.019], ["Cl", 4.093, 5.468, 19.834], ["Cl", 4.062, 0.753, 19.835], ["Cl", 1.247, 1.517, 17.021], ["Cl", -1.344, 5.458, 16.905], ["Cl", 4.808, 2.651, 17.018], ["Cl", -0.006, 3.137, 19.835]]}, "run_times": ["r²SCAN relaxation of a bulk crystal, in our DFT code (2 atoms): 7 s on 8 vCPUs (AMD EPYC).", "r²SCAN relaxation of the bulk crystals on their common plane lattice, in our DFT code (2 atoms): 11 s on 8 vCPUs (AMD EPYC).", "search for the stack's forms with the learned potentials PET-MAD-XS and PET-MAD, 4 runs (97 atoms): 834 to 1,649 s each on 16 vCPUs (AMD EPYC, Intel Xeon).", "r²SCAN relaxation of the stack, in our DFT code, 15 runs (95 to 98 atoms): 14 to 39 s each on one H200.", "r²SCAN single point of a strained bulk crystal, in our DFT code (2 atoms): 19 s on 8 vCPUs (AMD EPYC).", "r²SCAN single point, in our DFT code, 3 runs (97 atoms): 1,964 to 2,105 s each on 16 vCPUs (AMD EPYC).", "search for the weakest cut with the learned potentials PET-MAD-XS and PET-MAD, 2 runs (97 atoms): 211 to 226 s each on 16 vCPUs (AMD EPYC, Intel Xeon).", "r²SCAN relaxation of one of the parted halves, in our DFT code, 8 runs (48 to 49 atoms): 8 to 11 s each on one H200.", "r²SCAN single point, in our DFT code, 2 runs (48 to 49 atoms): 22 to 24 s each on one H200.", "PBEsol relaxation of a bulk crystal, in our DFT code (2 atoms): 10 s on 8 vCPUs (AMD EPYC).", "PBEsol single point, in our DFT code, 3 runs (48 to 97 atoms): 14 to 24 s each on one H200.", "RPBE relaxation of a bulk crystal, in our DFT code (2 atoms): 7 s on 8 vCPUs (AMD EPYC).", "RPBE single point, in our DFT code, 3 runs (48 to 97 atoms): 13 to 23 s each on one H200.", "r²SCAN transmission in our DFT code, 6 runs (196 atoms): 95 to 720 s each on one H200.", "PBEsol transmission in our DFT code, 2 runs (196 atoms): 84 to 513 s each on one H200.", "LAK transmission in our DFT code, 2 runs (196 atoms): 128 to 695 s each on one H200."]}